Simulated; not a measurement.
{"formula": "AuAlO2", "space_group": "P6_3/mmc", "property": "lattice thermal conductivity", "of": {"temperature_K": 600}, "method": {"name": "the phonons' Boltzmann equation with three-phonon, four-phonon and isotope scattering, and wave-like tunnelling between branches, on forces from r²SCAN", "program": "The DFT code, phono3py 4.13 and FourPhonon 1.3, with our own scripts for the force constants", "known_error": "In our test of r²SCAN near 300 K on 44 crystals that are bonded in three dimensions, it lay typically 13% above single crystals' measured values and 50% above polycrystals', and one in ten was off by a factor of 2."}, "notes": ["The conductivity is a mean over directions, for the perfect lattice as it is at 0 K, whether or not that survives to this temperature.", "The force constants were fitted to the forces in 78 randomly displaced supercells, with Born charges found by perturbation theory with r²SCAN.", "The strongest bonds set the cubic forces' share, which says little of a loosely held atom.", "The carriers' medians are weighted by the heat that each mode carries, and that of the free path needn't be the product of the other two. These medians follow whichever modes still carry the heat, so more scattering can raise them.", "Branches are counted from the lowest at each wavevector.", "The phonons' mesh has 1,445 wavevectors, and a listed mode's share of the heat is that of all its equivalent wavevectors together. The modes nearest Γ also stand for the longer waves that the mesh misses, so their shares, and those of the lowest frequencies, depend on the mesh. The four-phonon rates are sampled at random, so the lifetime and share of a mode that is scattered mostly that way can be far off.", "Tunnelling between branches is in the conductivity, and is left out of the shares of the heat and of the medians.", "The crystal is taken as perfectly ordered, and any mixing of its elements on one kind of site, as in a solid solution, would usually lower the conductivity, and greatly if their masses differ widely.", "Wavevectors q are in the reciprocal axes of the conventional cell.", "The values leave out spin–orbit coupling."], "caution": "The crystal's structure or ground state is in some doubt; see the notes after the results.", "structure": {"cell": {"a": 2.9, "c": 12.225}, "sites": [["Au", "2c", "1/3", "2/3", 0.25], ["Al", "2a", 0, 0, 0], ["O", "4f", "1/3", "2/3", 0.0771]], "relaxed_in": "r²SCAN", "starting_structure": "a calculated one from the Materials Project"}, "values": {"conductivity_W_per_m_K": 16, "conductivity_by_axis_W_per_m_K": {"a": 17, "b": 17, "c": 14}, "isotopically_pure_conductivity_W_per_m_K": 16, "conductivity_in_100_nm_grains_W_per_m_K": 12, "conductivity_by_axis_within_one_100_nm_grain_W_per_m_K": {"a": 14, "b": 14, "c": 7.9}, "frequency_below_which_heat_is_carried_in_100_nm_grains_cm-1": {"50%": 155, "90%": 411}, "percent_of_heat_by_the_lowest_three_branches_in_100_nm_grains": 22, "lattice_thermal_diffusivity_mm2_per_s": 4.6, "isochoric_heat_capacity_MJ_per_m3_K": 3.42, "heat_carriers": {"median_free_path_nm": 15, "median_speed_km_per_s": 3.9, "median_lifetime_ps": 5.5, "percent_of_heat_capacity_that_carries_half_the_heat": 5.1}, "frequency_below_which_heat_is_carried_cm-1": {"50%": 113, "90%": 386}, "percent_of_heat_by_frequency_cm-1": {"0 to 50": 18, "50 to 100": 24, "100 to 150": 16, "150 to 200": 7, "200 to 250": 7, "250 to 300": 7, "300 to 350": 6, "350 to 400": 6, "400 to 450": 3, "450 to 500": 2, "over 500": 3}, "percent_of_heat_by_branch": {"1": 9, "2": 10, "3": 11, "4": 7, "5": 11, "6": 6, "7 to 24": 47}, "modes_that_carry_the_most_heat": [{"branch": 5, "at": "q = (1/17, 0, 2/5)", "equivalent_wavevectors": 12, "frequency_cm-1": 79, "speed_km_per_s": 6.2, "lifetime_ps": 24, "percent_of_heat": 2.9}, {"branch": 3, "at": "q = (0, 0, 1/5)", "equivalent_wavevectors": 2, "frequency_cm-1": 40, "speed_km_per_s": 7.2, "lifetime_ps": 67, "percent_of_heat": 2.0}, {"branch": 1, "at": "q = (1/17, 0, 0)", "equivalent_wavevectors": 6, "frequency_cm-1": 15, "speed_km_per_s": 2.1, "lifetime_ps": 140, "percent_of_heat": 1.5}, {"branch": 3, "at": "q = (1/17, 0, 1/5)", "equivalent_wavevectors": 12, "frequency_cm-1": 48, "speed_km_per_s": 4.7, "lifetime_ps": 16, "percent_of_heat": 1.5}, {"branch": 2, "at": "q = (1/17, 0, 1/5)", "equivalent_wavevectors": 12, "frequency_cm-1": 35, "speed_km_per_s": 3.7, "lifetime_ps": 27, "percent_of_heat": 1.5}, {"branch": 2, "at": "q = (1/17, 1/17, 1/5)", "equivalent_wavevectors": 12, "frequency_cm-1": 43, "speed_km_per_s": 4.3, "lifetime_ps": 25, "percent_of_heat": 1.5}, {"branch": 1, "at": "q = (0, 0, 1/5)", "equivalent_wavevectors": 2, "frequency_cm-1": 11, "speed_km_per_s": 2.1, "lifetime_ps": 520, "percent_of_heat": 1.3}, {"branch": 2, "at": "q = (0, 0, 1/5)", "equivalent_wavevectors": 2, "frequency_cm-1": 11, "speed_km_per_s": 2.1, "lifetime_ps": 520, "percent_of_heat": 1.3}], "heat_capacity_weighted_anharmonic_linewidth_percent_of_frequency": 2.0, "cubic_forces_at_classical_thermal_displacements_percent_of_harmonic": 21, "four_phonon_percent_of_heat_carrying_phonons_scattering": 16, "tunnelling_percent_of_conductivity": 2}, "ground_state": {"method": "r²SCAN", "program": "dft", "energy_above_hull_meV_per_atom": 15, "magnetic_order": "none"}, "notes_on_the_results": {"notes": ["The conductivity would be 32% higher without four-phonon scattering, and 4% lower in the relaxation-time approximation.", "Our own correction for the longest sound waves, which phono3py's mesh samples poorly, gives 4% of the conductivity.", "The grains' walls are taken to scatter every phonon. The conductivity in grains includes 0.38 W/(m K) of tunnelling, which was calculated again with the walls' scattering added to the modes' widths. The values by axis within one grain include tunnelling.", "By the fitted force constants, the lowest optical mode at Γ is 59 cm⁻¹, moving the atoms mostly perpendicular to c, with 100% of its kinetic energy on Au; and the lowest mode of the waves that double the cell, at A, is 29 cm⁻¹, moving the atoms mostly perpendicular to c, with 74% of its kinetic energy on Au, 14% on O and 12% on Al. Under 40 cm⁻¹ the fit can be off by tens of cm⁻¹, and can hide a weak instability. A mode can be low because its atoms are heavy, so these shares needn't show which atom is held most loosely.", "A separate calculation of its harmonic spectrum, by frozen waves, found no imaginary mode at its own wavevectors.", "The remaining notes are on the crystal's structure and ground state.", "In our tests on compounds of Rh, Ir, Pd, Pt or Au with oxygen or a halogen, so narrow a gap in r²SCAN was typically 45 to 65% narrower than HSE06's, which may itself be too wide."]}, "run_times": {"this_property": ["Drawing of randomly displaced supercells: 1 s on 4 vCPUs (AMD EPYC).", "r²SCAN single point, 44 runs: from 6 s (24 atoms, 50 k-points) to 15 s (40 atoms, 24 k-points) on 16 vCPUs (AMD EPYC), summing to 8.1 min.", "r²SCAN single point, 38 runs: from 14 s (24 atoms, 36 k-points) to 26 s (32 atoms, 24 k-points) on 4 vCPUs (AMD EPYC), summing to 12 min.", "r²SCAN DFPT permittivity and Born charges with their ground state (8 atoms, 243 k-points, further k-points of its own for the field's response): 33 s on 4 vCPUs (AMD EPYC).", "phono3py and FourPhonon, phonon Boltzmann transport with three-phonon scattering and randomly sampled four-phonon processes, after a fit of force constants to given forces (8 atoms, 1,445 three-phonon q-points): 5.2 min on 16 vCPUs (AMD EPYC).", "Together these used 4.4 vCPU-hours."]}}